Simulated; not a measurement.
{"material": "β-Al₀.₅In₀.₂₅Ga₁.₂₅O₃/β-AlIn₀.₂₅Ga₀.₇₅O₃ on β-Al₀.₅In₀.₂₅Ga₁.₂₅O₃(001)", "family": "junctions of β-Ga₂O₃'s alloys", "design": {"substrate": "beta-Al0.5In0.25Ga1.25O3", "face": "001", "first": "beta-Al0.5In0.25Ga1.25O3", "second": "beta-AlIn0.25Ga0.75O3"}, "junction": "β-Al₀.₅In₀.₂₅Ga₁.₂₅O₃/β-AlIn₀.₂₅Ga₀.₇₅O₃ on β-Al₀.₅In₀.₂₅Ga₁.₂₅O₃(001)", "structure": "β-gallia", "substrate": "β-Al₀.₅In₀.₂₅Ga₁.₂₅O₃", "face": "(001)", "method": {"program": "dft", "version": "0.2.0 for most permittivities and relaxations of superlattices", "settings": "PAW at 520 eV. Each layer is relaxed in r²SCAN as a strained bulk crystal. Its band edges are those of a dielectric-dependent hybrid, which is PBE0 with its share of exact exchange set once to the inverse of the layer's electronic permittivity in r²SCAN. r²SCAN adds the shifts from a finer k-mesh and from spin–orbit coupling. The potentials at the atoms of an r²SCAN superlattice line up the two layers, whose middles are held while the interfaces relax, and the barriers are the mean of its two interfaces'."}, "check_against_measurements": {"summary": "The barrier for electrons was compared with 10 measured junctions of β-(Al,Ga)₂O₃ on β-Ga₂O₃ (Bhuiyan et al., 2020, 2021 and 2023; Wakabayashi et al., 2018), each a valence offset from photoemission plus measured gaps, with up to 52% Al, which was rounded to eighths. Its mean error was 0.07 eV in a value and 0.12 eV in a change between two junctions, but nine of the ten come from one laboratory and are uncertain by 0.15 to 0.2 eV, and four are on (100), which isn't offered here since its calculated value depends by up to 0.2 eV on where the alloy's cell is cut. The barrier for holes, on which the type of alignment rests, failed its check, and the face's effect, alloys with In or more Al, other substrates and the gaps are unchecked.", "properties": {"barrier for electrons": {"bar": "met", "least_change_taken_as_resolved": "0.2 eV"}}, "failed": {"barrier for holes": "an error in a change of 0.133 eV, against a bar of 0.06 and 0.125 for predicting no change"}}, "warnings": "An alloy is one small ordered cell, the interfaces are undoped, and the atoms don't vibrate. Whether a layer could be grown, or would relax its strain, separate or take another structure, is untested.", "definitions": "The barrier for electrons is the second layer's conduction edge less the first's, and that for holes is the first's valence edge less the second's. Of the four methods, the last is the result, and the only one that the check against measurements speaks of. The substrate only sets the lattice in the plane. Strain is positive under tension, against a lattice that in an alloy is interpolated linearly between calculated ones.", "barriers_from_the_first_layer_into_the_second_eV": {"r²SCAN": {"electrons": 0.305, "holes": 0.08}, "HSE06": {"electrons": 0.28, "holes": 0.1}, "dielectric-dependent hybrid": {"electrons": 0.336, "holes": 0.205}, "that hybrid with spin–orbit coupling": {"electrons": 0.336, "holes": 0.205}}, "calculated_alignment": "straddling (type I)", "layers": [{"material": "β-Al₀.₅In₀.₂₅Ga₁.₂₅O₃", "is_an_ordered_model_of_an_alloy": true, "strains_along_the_cell_vectors_in_the_plane_percent": [0.0, 0.0], "principal_strains_in_the_plane_percent": [-0.0, -0.0], "strain_along_the_growth_percent": 0.21, "mean_bonds_A": {"In–O": 2.136, "Al–O": 1.959, "Ga–O": 2.0, "Ga–O in tetrahedra": 1.848}, "electronic_permittivity_r2scan": 3.6, "share_of_exact_exchange": 0.278, "orbitals_of_the_edges_r2scan": {"valence": {"O 2p": 0.983, "Ga 3d": 0.009}, "conduction": {"O 2s": 0.293, "O 2p": 0.064, "In 5s": 0.135, "Al 3s": 0.077, "Ga 4s": 0.417, "Ga 4p": 0.008}}, "gap_eV": {"r²SCAN": 3.0, "HSE06": 4.1, "dielectric-dependent hybrid": 5.104, "that hybrid with spin–orbit coupling": 5.105}, "structure_before_relaxing_A": {"symbols": ["O", "O", "O", "O", "O", "O", "O", "O", "O", "O", "O", "O", "In", "Al", "Ga", "Al", "Ga", "Ga", "Ga", "Ga"], "cell": [[12.324, 0.0, 0.0], [0.0, 3.054, 0.0], [-1.345803, 0.0, 5.656095]], "positions": [[1.885422, 0.0, 0.62217], [8.047422, 1.527, 0.62217], [5.766833, 0.0, 1.453616], [11.928833, 1.527, 1.453616], [9.603832, 0.0, 2.471714], [3.441832, 1.527, 2.471714], [1.374365, 0.0, 3.184381], [7.536365, 1.527, 3.184381], [5.211364, 0.0, 4.202479], [-0.950636, 1.527, 4.202479], [9.092775, 0.0, 5.033925], [2.930775, 1.527, 5.033925], [7.711258, 0.0, 1.776014], [1.549258, 1.527, 1.776014], [3.266939, 0.0, 3.880081], [9.428939, 1.527, 3.880081], [10.93895, 0.0, 1.159499], [4.77695, 1.527, 1.159499], [0.039247, 0.0, 4.496596], [6.201247, 1.527, 4.496596]]}, "structure_after_relaxing_A": {"symbols": ["O", "O", "O", "O", "O", "O", "O", "O", "O", "O", "O", "O", "In", "Al", "Ga", "Al", "Ga", "Ga", "Ga", "Ga"], "cell": [[12.324, 0.0, 0.0], [0.0, 3.054, 0.0], [-1.359849, 0.0, 5.667762]], "positions": [[1.830222, -0.0, 0.669733], [8.116457, 1.527, 0.48028], [5.604048, -0.0, 1.37637], [12.005804, 1.527, 1.488882], [9.742717, 0.0, 2.602324], [3.31416, 1.527, 2.415688], [1.324118, -0.0, 3.151851], [7.640486, 1.527, 3.358929], [5.148751, -0.0, 4.127637], [-0.947633, 1.527, 4.258797], [9.253909, 0.0, 5.078506], [2.866158, 1.527, 4.970337], [7.69747, -0.0, 1.81717], [1.495562, 1.527, 1.787469], [3.204988, -0.0, 3.816988], [9.537588, 1.527, 3.981693], [11.011238, 0.0, 1.214052], [4.618577, 1.527, 1.088569], [0.041475, 0.0, 4.537378], [6.135412, 1.527, 4.454961]]}}, {"material": "β-AlIn₀.₂₅Ga₀.₇₅O₃", "is_an_ordered_model_of_an_alloy": true, "strains_along_the_cell_vectors_in_the_plane_percent": [0.91, 1.09], "principal_strains_in_the_plane_percent": [0.91, 1.09], "strain_along_the_growth_percent": -0.28, "mean_bonds_A": {"In–O": 2.137, "Al–O": 1.963, "Ga–O in tetrahedra": 1.846, "Al–O in tetrahedra": 1.801}, "electronic_permittivity_r2scan": 3.41, "share_of_exact_exchange": 0.293, "orbitals_of_the_edges_r2scan": {"valence": {"O 2p": 0.98, "Al 3p": 0.007}, "conduction": {"O 2s": 0.285, "O 2p": 0.089, "In 5s": 0.161, "Al 3s": 0.144, "Al 3p": 0.009, "Ga 4s": 0.3, "Ga 4p": 0.01}}, "gap_eV": {"r²SCAN": 3.386, "HSE06": 4.48, "dielectric-dependent hybrid": 5.645, "that hybrid with spin–orbit coupling": 5.646}, "structure_before_relaxing_A": {"symbols": ["O", "O", "O", "O", "O", "O", "O", "O", "O", "O", "O", "O", "In", "Al", "Al", "Al", "Ga", "Ga", "Al", "Ga"], "cell": [[12.324, 0.0, 0.0], [0.0, 3.054, 0.0], [-1.332715, 0.0, 5.575588]], "positions": [[1.886861, 0.0, 0.613315], [8.048861, 1.527, 0.613315], [5.770196, 0.0, 1.432926], [11.932196, 1.527, 1.432926], [9.609551, 0.0, 2.436532], [3.447551, 1.527, 2.436532], [1.381733, 0.0, 3.139056], [7.543733, 1.527, 3.139056], [5.221089, 0.0, 4.142662], [-0.940911, 1.527, 4.142662], [9.104424, 0.0, 4.962273], [2.942424, 1.527, 4.962273], [7.715367, 0.0, 1.750735], [1.553367, 1.527, 1.750735], [3.275917, 0.0, 3.824853], [9.437917, 1.527, 3.824853], [10.941633, 0.0, 1.142996], [4.779633, 1.527, 1.142996], [0.049651, 0.0, 4.432592], [6.211651, 1.527, 4.432592]]}, "structure_after_relaxing_A": {"symbols": ["O", "O", "O", "O", "O", "O", "O", "O", "O", "O", "O", "O", "In", "Al", "Al", "Al", "Ga", "Ga", "Al", "Ga"], "cell": [[12.324, 0.0, 0.0], [0.0, 3.054, 0.0], [-1.369181, 0.0, 5.593434]], "positions": [[1.805542, 0.0, 0.625653], [8.091963, 1.527, 0.445156], [5.5844, -0.0, 1.364054], [12.020302, 1.527, 1.498775], [9.752299, -0.0, 2.573254], [3.296563, 1.527, 2.410793], [1.335791, -0.0, 3.187148], [7.618268, 1.527, 3.314791], [5.053395, -0.0, 4.054656], [-0.867779, 1.527, 4.223487], [9.291243, -0.0, 5.012202], [2.893491, 1.527, 4.865145], [7.684949, -0.0, 1.782844], [1.50784, 1.527, 1.766667], [3.165823, 0.0, 3.768661], [9.577538, 1.527, 3.929731], [11.03829, 0.0, 1.213084], [4.599836, 1.527, 1.066981], [0.036772, -0.0, 4.474682], [6.061665, 1.527, 4.356576]]}}], "superlattice": {"thicknesses_A": {"β-Al₀.₅In₀.₂₅Ga₁.₂₅O₃": 14.2, "β-AlIn₀.₂₅Ga₀.₇₅O₃": 14.0}, "atoms_held": [1, 4, 7, 10, 13, 16, 19, 21, 23, 25, 26, 28, 31, 34, 37, 39, 41, 44, 46, 48, 51, 53, 54, 56, 58, 60, 63, 66, 69, 72, 75, 78, 80, 82, 85, 88, 91, 93, 95, 98], "structure_before_relaxing_A": {"symbols": ["O", "O", "O", "O", "O", "O", "O", "O", "O", "O", "O", "O", "O", "O", "O", "O", "O", "O", "O", "O", "O", "O", "O", "O", "O", "O", "O", "O", "O", "O", "In", "In", "In", "Al", "Al", "Al", "Ga", "Ga", "Al", "Al", "Ga", "Ga", "Ga", "Ga", "Ga", "Ga", "Ga", "Ga", "Ga", "Ga", "O", "O", "O", "O", "O", "O", "O", "O", "O", "O", "O", "O", "O", "O", "O", "O", "O", "O", "O", "O", "O", "O", "O", "O", "O", "O", "O", "O", "O", "O", "In", "In", "Al", "Al", "Al", "Al", "Al", "Al", "Al", "Al", "Ga", "Ga", "Ga", "Ga", "Al", "Al", "Al", "Ga", "Ga", "Ga"], "cell": [[12.324, 0.0, 0.0], [0.0, 3.054, 0.0], [5.501425, 0.0, 28.15299]], "positions": [[1.830222, 0.0, 0.669733], [12.794373, 0.0, 6.337495], [11.434524, 0.0, 12.005257], [8.116457, 1.527, 0.48028], [6.756608, 1.527, 6.148042], [5.396759, 1.527, 11.815804], [5.604048, 0.0, 1.37637], [4.244199, 0.0, 7.044132], [2.88435, 0.0, 12.711894], [12.005804, 1.527, 1.488882], [10.645955, 1.527, 7.156644], [9.286106, 1.527, 12.824406], [9.742717, 0.0, 2.602324], [8.382868, 0.0, 8.270086], [7.023019, 0.0, 13.937848], [3.31416, 1.527, 2.415688], [1.954311, 1.527, 8.08345], [12.918462, 1.527, 13.751212], [1.324118, 0.0, 3.151851], [12.288269, 0.0, 8.819613], [7.640486, 1.527, 3.358929], [6.280637, 1.527, 9.026691], [5.148751, 0.0, 4.127637], [3.788902, 0.0, 9.795399], [11.376367, 1.527, 4.258797], [10.016518, 1.527, 9.926559], [9.253909, 0.0, 5.078506], [7.89406, 0.0, 10.746268], [2.866158, 1.527, 4.970337], [13.830309, 1.527, 10.638099], [7.69747, 0.0, 1.81717], [6.337621, 0.0, 7.484932], [4.977772, 0.0, 13.152694], [1.495562, 1.527, 1.787469], [12.459713, 1.527, 7.455231], [11.099864, 1.527, 13.122993], [3.204988, 0.0, 3.816988], [14.169139, 0.0, 9.48475], [9.537588, 1.527, 3.981693], [8.177739, 1.527, 9.649455], [11.011238, 0.0, 1.214052], [9.651389, 0.0, 6.881814], [8.29154, 0.0, 12.549576], [4.618577, 1.527, 1.088569], [3.258728, 1.527, 6.756331], [14.222879, 1.527, 12.424093], [12.365475, 0.0, 4.537378], [11.005626, 0.0, 10.20514], [6.135412, 1.527, 4.454961], [4.775563, 1.527, 10.122723], [10.045329, 0.0, 17.591775], [8.676148, 0.0, 23.185209], [4.00775, 1.527, 17.411278], [14.962569, 1.527, 23.004712], [13.824187, 0.0, 18.330176], [12.455006, 0.0, 23.92361], [7.936089, 1.527, 18.464897], [6.566908, 1.527, 24.058331], [5.668086, 0.0, 19.539376], [16.622905, 0.0, 25.13281], [11.53635, 1.527, 19.376915], [10.167169, 1.527, 24.970349], [10.944759, 0.0, 14.559836], [9.575578, 0.0, 20.15327], [8.206397, 0.0, 25.746704], [4.903236, 1.527, 14.687479], [15.858055, 1.527, 20.280913], [14.488874, 1.527, 25.874347], [14.662363, 0.0, 15.427344], [13.293182, 0.0, 21.020778], [11.924001, 0.0, 26.614212], [8.741189, 1.527, 15.596175], [7.372008, 1.527, 21.189609], [6.002827, 1.527, 26.783043], [6.576211, 0.0, 16.38489], [5.20703, 0.0, 21.978324], [16.161849, 0.0, 27.571758], [12.502459, 1.527, 16.237833], [11.133278, 1.527, 21.831267], [9.764097, 1.527, 27.424701], [15.924736, 0.0, 18.748966], [14.555555, 0.0, 24.3424], [9.747627, 1.527, 18.732789], [8.378446, 1.527, 24.326223], [12.774791, 0.0, 15.141349], [11.40561, 0.0, 20.734783], [10.036429, 0.0, 26.328217], [6.862506, 1.527, 15.302419], [5.493325, 1.527, 20.895853], [16.448144, 1.527, 26.489287], [6.954077, 0.0, 18.179206], [5.584896, 0.0, 23.77264], [12.839623, 1.527, 18.033103], [11.470442, 1.527, 23.626537], [9.64574, 0.0, 15.84737], [8.276559, 0.0, 21.440804], [6.907378, 0.0, 27.034238], [3.346633, 1.527, 15.729264], [14.301452, 1.527, 21.322698], [12.932271, 1.527, 26.916132]]}, "structure_after_relaxing_A": {"symbols": ["O", "O", "O", "O", "O", "O", "O", "O", "O", "O", "O", "O", "O", "O", "O", "O", "O", "O", "O", "O", "O", "O", "O", "O", "O", "O", "O", "O", "O", "O", "In", "In", "In", "Al", "Al", "Al", "Ga", "Ga", "Al", "Al", "Ga", "Ga", "Ga", "Ga", "Ga", "Ga", "Ga", "Ga", "Ga", "Ga", "O", "O", "O", "O", "O", "O", "O", "O", "O", "O", "O", "O", "O", "O", "O", "O", "O", "O", "O", "O", "O", "O", "O", "O", "O", "O", "O", "O", "O", "O", "In", "In", "Al", "Al", "Al", "Al", "Al", "Al", "Al", "Al", "Ga", "Ga", "Ga", "Ga", "Al", "Al", "Al", "Ga", "Ga", "Ga"], "cell": [[12.324, 0.0, 0.0], [0.0, 3.054, 0.0], [5.501425, 0.0, 28.15299]], "positions": [[1.804907, -0.0, 0.619368], [12.794373, 0.0, 6.337495], [11.43128, 0.0, 12.026482], [8.082381, 1.527, 0.467047], [6.756608, 1.527, 6.148042], [5.401757, 1.527, 11.812652], [5.597849, 0.0, 1.389896], [4.244199, 0.0, 7.044132], [2.86801, -0.0, 12.704581], [12.010793, 1.527, 1.513952], [10.645955, 1.527, 7.156644], [9.296654, 1.527, 12.830748], [9.735767, 0.0, 2.605418], [8.382868, 0.0, 8.270086], [7.041946, -0.0, 13.928119], [3.309778, 1.527, 2.395132], [1.954311, 1.527, 8.08345], [12.906298, 1.527, 13.788867], [1.326829, -0.0, 3.146428], [12.288269, 0.0, 8.819613], [7.640103, 1.527, 3.358808], [6.280637, 1.527, 9.026691], [5.14474, 0.0, 4.133765], [3.788902, 0.0, 9.795399], [11.372662, 1.527, 4.263618], [10.016518, 1.527, 9.926559], [9.253909, 0.0, 5.078506], [7.896285, -0.0, 10.745086], [2.866158, 1.527, 4.970337], [13.818863, 1.527, 10.641941], [7.69143, -0.0, 1.811692], [6.337621, 0.0, 7.484932], [4.969225, -0.0, 13.145412], [1.504123, 1.527, 1.760932], [12.459713, 1.527, 7.455231], [11.105317, 1.527, 13.150539], [3.199755, -0.0, 3.809465], [14.169139, 0.0, 9.48475], [9.532379, 1.527, 3.983767], [8.177739, 1.527, 9.649455], [11.024742, 0.0, 1.245799], [9.651389, 0.0, 6.881814], [8.306883, -0.0, 12.536981], [4.622825, 1.527, 1.070459], [3.258728, 1.527, 6.756331], [14.196791, 1.527, 12.433888], [12.365475, 0.0, 4.537378], [11.01016, 0.0, 10.213617], [6.135412, 1.527, 4.454961], [4.774972, 1.527, 10.119958], [10.043721, -0.0, 17.588967], [8.676148, 0.0, 23.185209], [4.007895, 1.527, 17.408204], [14.962569, 1.527, 23.004712], [13.824187, 0.0, 18.330176], [12.456702, -0.0, 23.922127], [7.936089, 1.527, 18.464897], [6.568176, 1.527, 24.056145], [5.668086, 0.0, 19.539376], [16.62356, 0.0, 25.138077], [11.53635, 1.527, 19.376915], [10.169297, 1.527, 24.97171], [10.940049, -0.0, 14.557157], [9.575578, 0.0, 20.15327], [8.209398, 0.0, 25.749221], [4.902579, 1.527, 14.675759], [15.858055, 1.527, 20.280913], [14.490038, 1.527, 25.884227], [14.66788, -0.0, 15.415654], [13.293182, 0.0, 21.020778], [11.930109, 0.0, 26.620079], [8.744243, 1.527, 15.584833], [7.372008, 1.527, 21.189609], [6.001761, 1.527, 26.781662], [6.583221, -0.0, 16.374004], [5.20703, 0.0, 21.978324], [16.162641, 0.0, 27.590604], [12.504693, 1.527, 16.237694], [11.133278, 1.527, 21.831267], [9.778777, 1.527, 27.429719], [15.924736, 0.0, 18.748966], [14.558821, 0.0, 24.348929], [9.747627, 1.527, 18.732789], [8.379416, 1.527, 24.329107], [12.777937, -0.0, 15.141071], [11.40561, 0.0, 20.734783], [10.041729, 0.0, 26.331403], [6.869121, 1.527, 15.286358], [5.493325, 1.527, 20.895853], [16.447173, 1.527, 26.507148], [6.952783, -0.0, 18.174262], [5.584896, 0.0, 23.77264], [12.839465, 1.527, 18.034882], [11.470442, 1.527, 23.626537], [9.64139, -0.0, 15.846115], [8.276559, 0.0, 21.440804], [6.904284, -0.0, 27.033159], [3.350514, 1.527, 15.725759], [14.301452, 1.527, 21.322698], [12.936679, 1.527, 26.93177]]}}, "run_times": ["r²SCAN relaxation of a strained layer in the DFT code, 2 runs (20 atoms): 56 to 73 s each on 16 vCPUs (Intel Xeon).", "r²SCAN bands and permittivity of a strained layer in the DFT code, 2 runs (20 atoms): 66 to 144 s each on 16 vCPUs (AMD EPYC, Intel Xeon).", "r²SCAN, HSE06, dielectric-dependent hybrid and spin–orbit levels of a strained layer in the DFT code, 2 runs (20 atoms): 77 to 105 s each on 16 vCPUs (AMD EPYC, Intel Xeon).", "r²SCAN relaxation of the superlattice (100 atoms): 107 s on 16 vCPUs (Intel Xeon)."]}